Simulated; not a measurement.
{"formula": "Li3N", "space_group": "P6/mmm", "property": "the elastic constants, and the bulk, shear and Young's moduli, in a hybrid", "method": {"name": "small strains in a hybrid, starting from the crystal as relaxed in PBE0", "program": "dft", "run_in": "PBE0", "as_run": ["There are no elastic constants in PBE0. A strained cell's energy doesn't fit a stress that is linear in the strain, as happens near an instability. That was in r²SCAN at the hybrid's lattice, where the cells are first relaxed, so none was run in the hybrid."], "in_general": "The crystal is strained slightly along each independent direction, in the hybrid that relaxed it and its own magnetic order. Each cell's atoms are relaxed on a coarse k-mesh, and r²SCAN's change of stress on a fine one corrects for that, except in a magnetic or correlated insulator, or where a strain nearly closes r²SCAN's gap. The moduli are Hill's means at 0 K. The DFT code relaxes the crystal and each strained cell's atoms, and gives the stresses. Our own scripts combine them and fit the constants."}, "structure": {"cell": {"a": 3.596, "c": 3.84}, "sites": [["Li", "1a", 0, 0, 0], ["Li", "2d", "1/3", "2/3", 0.5], ["N", "1b", 0, 0, 0.5]], "relaxed_in": "PBE0", "starting_structure": "a measured one from the Crystallography Open Database"}, "values": {"bulk_modulus_in_GPa": null, "shear_modulus_in_GPa": null, "Young's_modulus_in_GPa": null}, "notes_on_the_results": {"notes": ["There are no elastic constants in PBE0. A strained cell's energy doesn't fit a stress that is linear in the strain, as happens near an instability. That was in r²SCAN at the hybrid's lattice, where the cells are first relaxed, so none was run in the hybrid."]}, "run_times": {"this_calculation": ["r²SCAN relaxation in a fixed cell for the elastic constants, 5 runs (4 atoms, 8×8×8 k-mesh): from 2 s (1 step) to 29 s (13 steps) on 4 vCPUs (Intel Xeon), summing to 60 s."]}}